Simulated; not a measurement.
{"property": "core-level binding energies and their shifts (XPS)", "surface": "bare Mo(110)", "species": "COS (carbonyl sulfide), after a reaction on the surface. It is split into CO (bonded to the surface's Mo) and S (bonded to the surface's Mo). Within the adsorbate 1 S–C bond opened.", "structure_from": "r²SCAN+rVV10 in our DFT code relaxed it, after a search with a learned potential. That search was for the whole adsorbate and met this product on the way, so other products may lie lower, and the barrier to it wasn't calculated. In that functional it lies at -4.90 eV from the clean slab and the free adsorbate.", "series": ["Core levels of the products of the adsorption of COS on the close-packed faces of bare metals, changing the metal", "Core levels of the products of the adsorption of COS on the metals, nitrides and oxides that meet in selective deposition, changing the surface"], "slab": "The slab was cut from the bulk crystal, with 4 atomic layers. The lowest 2 are held at the bulk's places. Here its cell has 64 Mo, O, C and S in all, on 1.12 nm², which makes 0.89 of the added species per nm².", "definition": "A binding energy is the energy that takes one electron out of that atom's core shell, with the other electrons relaxed and the nuclei held, as in the main line of an X-ray photoelectron spectrum (XPS). It counts from the Fermi level. For a shift from a gas, the clean face's work function is added. A shift is this line less the other, so that a positive one is a higher binding energy. Its initial-state part is the change in the depth of the shell's Kohn–Sham level without a hole, and its final-state part is the rest, which is negative where the hole is better screened. Satellites, multiplets and vibrations are left out.", "method": "Plane-wave PAW DFT in VASP 6.6.1, in r²SCAN, RPBE and PBEsol, all on that one structure, with a cutoff of 450 eV, real-space projectors, Gaussian smearing of 0.15 eV, a Γ-centred 3×3 mesh, and the Coulomb kernel cut off across the vacuum. The PAW files are Mo_sv, O, C and S_GW. Each energy is the difference of two self-consistent total energies, with and without the hole (ΔSCF). The hole is spherical and has no spin, and the rest of the core is frozen. The runs have no spin. The electron goes to the Fermi level. Our own classical correction, for a charge and its mirror image with the calculated dipole, takes out the repulsion of the hole's periodic images. Charges are Bader's, from critic2, and count the hole's own. They're only a rough guide to a shift, since a hole makes its atom's basin swell, and the border between two atoms of one element moves easily. So a species' gain of Bader electrons overstates what the hole draws from the slab, most of all where its atom is bonded to the surface. A bond here is a distance within about 0.4 Å of the sum of two covalent radii.", "scale": "The calculation gives only differences, so each functional is made to match one measured line of each element, which no shift depends on: S 2p3/2 at 170.2 eV in H2S gas (as given by Jolly, 1980); O 1s at 539.9 eV in H2O gas (as given by Ozaki et al., 2016); C 1s at 290.84 eV in CH4 gas (as given by Wang and Chong, 2025); Mo 3d5/2 at 227.9 eV from the Fermi level in molybdenum (as given by the X-Ray Data Booklet).", "known_errors": "Our lab check was on faces of metals, clean and with atoms or small molecules. r²SCAN missed 19 measured shifts of the substrate's own top atoms by 0.07 eV on average, or 20% of their mean size (RPBE by 0.06 eV and PBEsol by 0.06 eV), and by 0.1 at most, and had the right sign in 15 of the 15 of 0.2 eV or more. It missed 34 binding energies by 0.20 eV on average, or 0.05% (RPBE by 0.26 eV and PBEsol by 0.27 eV), and by 0.7 at most. In a change of those from one species or surface to another it missed by 0.29 eV, or 23% of the changes' mean size. That met our own marks. It had no case like this one, with such a species on this sort of substrate, so these values' errors may be larger. On the molecules by which we chose the PAW files, r²SCAN's shifts differed on average from those of all-electron PySCF, whose whole core relaxes, by 0.29 eV for S (6%; 6 molecules; 0.05 eV in the final-state part alone), 0.03 eV for O (2%; 8 molecules; 0.05 eV in the final-state part alone), 0.05 eV for C (1%; 10 molecules; 0.03 eV in the final-state part alone) and 0.17 eV for Mo (3%; 4 molecules; 0.04 eV in the final-state part alone). In tests on Al, Cu or Ru, a line moved by 0.02 eV on average and 0.07 at most with the holes twice as far apart, at the same coverage (6 holes, in PBEsol); by 0.01 eV on average and 0.02 at most with a finer k-mesh (6 holes, in PBEsol); by 0.04 eV on average and 0.14 at most with a cutoff of 600 eV and exact projectors (6 holes, in r²SCAN). At the top of a tall species the holes' distance moved one by 0.11 eV. No thicker slab of a metal was tested. No shift of a surface species from a free molecule was checked against measurements, and such a one also has the error of the face's vacuum level. The lines are for this coverage, and include the field of the species in the other cells. In three PBEsol tests outside metals, a quarter of the coverage moved a line by 0.14 to 0.37 eV, or 14 to 27% of the species' change to the vacuum level. A line also depends on its structure: bonds 0.02 Å shorter moved one molecule's Hf 4f by 0.22 eV.", "substrate": {"about": "Its own lines are of a hole in a supercell of 64 atoms of the bulk crystal, at the slab's calculated lattice. The scales' crystals have lattices of their own, so even a pure metal's line can differ a little from the one that sets its scale.", "binding_energy_eV": {"Mo 3d5/2": {"r²SCAN": 227.9, "RPBE": 227.9, "PBEsol": 227.9}}, "clean_face's_work_function_eV": {"r²SCAN": 4.63, "RPBE": 4.45, "PBEsol": 4.74}, "work_function_with_the_species_in_r²SCAN_eV": 4.85}, "lines": [{"line": "S 2p3/2", "atom": "S1", "which_is": "S, bonded to 4 Mo of the surface", "atoms_like_it_with_itself": 1, "bond_lengths_ang": {"surface Mo": [2.38, 2.39, 2.72, 2.75]}, "height_over_the_clean_face's_outermost_heavy_atom_ang": 1.7, "binding_energy_eV": {"r²SCAN": 161.61, "RPBE": 161.7, "PBEsol": 161.8}, "shifts": [{"from": "free COS's S bonded to C", "eV": {"r²SCAN": -4.45, "RPBE": -4.43, "PBEsol": -4.16}, "initial-state_part_in_r²SCAN_eV": -0.29, "final-state_part_in_r²SCAN_eV": -4.16}], "in_r²SCAN": {"bader_charge_without_and_with_the_hole_e": [-0.88, -0.66], "species'_gain_of_bader_electrons_with_the_hole": 0.8, "correction_for_the_hole's_images_already_included_eV": 0.0}}, {"line": "O 1s", "atom": "O2", "which_is": "O in CO, bonded to C, and to Mo of the surface", "atoms_like_it_with_itself": 1, "bond_lengths_ang": {"C": [1.24], "surface Mo": [2.29]}, "height_over_the_clean_face's_outermost_heavy_atom_ang": 2.2, "binding_energy_eV": {"r²SCAN": 530.94, "RPBE": 530.97, "PBEsol": 531.1}, "shifts": [{"from": "free COS's O bonded to C", "eV": {"r²SCAN": -4.85, "RPBE": -4.86, "PBEsol": -4.58}, "initial-state_part_in_r²SCAN_eV": -0.69, "final-state_part_in_r²SCAN_eV": -4.16}], "in_r²SCAN": {"bader_charge_without_and_with_the_hole_e": [-1.18, -0.78], "species'_gain_of_bader_electrons_with_the_hole": 0.91, "correction_for_the_hole's_images_already_included_eV": 0.0}}, {"line": "C 1s", "atom": "C3", "which_is": "C in CO, bonded to O, and to 3 Mo of the surface", "atoms_like_it_with_itself": 1, "bond_lengths_ang": {"O": [1.24], "surface Mo": [1.99, 2.23, 2.7]}, "height_over_the_clean_face's_outermost_heavy_atom_ang": 1.5, "binding_energy_eV": {"r²SCAN": 284.7, "RPBE": 284.7, "PBEsol": 284.92}, "shifts": [{"from": "free COS's C bonded to O and S", "eV": {"r²SCAN": -6.07, "RPBE": -5.89, "PBEsol": -5.57}, "initial-state_part_in_r²SCAN_eV": -1.5, "final-state_part_in_r²SCAN_eV": -4.57}], "in_r²SCAN": {"bader_charge_without_and_with_the_hole_e": [0.19, -0.42], "species'_gain_of_bader_electrons_with_the_hole": 1.11, "correction_for_the_hole's_images_already_included_eV": 0.0}}, {"line": "Mo 3d5/2", "atom": "Mo4", "which_is": "surface Mo bonded to 10 Mo, and to C and S of the species", "atoms_like_it_with_itself": 1, "bond_lengths_ang": {"Mo": "2.69 to 3.18", "species C": [2.7], "species S": [2.72]}, "height_over_the_clean_face's_outermost_heavy_atom_ang": 0.1, "binding_energy_eV": {"r²SCAN": 227.89, "RPBE": 227.86, "PBEsol": 227.87}, "shifts": [{"from": "the substrate's own line", "eV": {"r²SCAN": 0.0, "RPBE": -0.03, "PBEsol": -0.03}, "initial-state_part_in_r²SCAN_eV": 0.18, "final-state_part_in_r²SCAN_eV": -0.18}], "in_r²SCAN": {"bader_charge_without_and_with_the_hole_e": [0.29, -0.14], "correction_for_the_hole's_images_already_included_eV": 0.0}}, {"line": "Mo 3d5/2", "atom": "Mo5", "which_is": "surface Mo bonded to 10 Mo, and to C and O of the species", "atoms_like_it_with_itself": 1, "bond_lengths_ang": {"Mo": "2.69 to 3.14", "species C": [2.23], "species O": [2.29]}, "height_over_the_clean_face's_outermost_heavy_atom_ang": 0.1, "binding_energy_eV": {"r²SCAN": 227.84, "RPBE": 227.82, "PBEsol": 227.82}, "shifts": [{"from": "the substrate's own line", "eV": {"r²SCAN": -0.05, "RPBE": -0.08, "PBEsol": -0.07}, "initial-state_part_in_r²SCAN_eV": 0.07, "final-state_part_in_r²SCAN_eV": -0.12}], "in_r²SCAN": {"bader_charge_without_and_with_the_hole_e": [0.27, -0.16], "correction_for_the_hole's_images_already_included_eV": 0.0}}, {"line": "Mo 3d5/2", "atom": "Mo6", "which_is": "surface Mo bonded to 10 Mo, and to S of the species", "atoms_like_it_with_itself": 3, "bond_lengths_ang": {"Mo": "2.66 to 3.32", "species S": [2.38]}, "height_over_the_clean_face's_outermost_heavy_atom_ang": 0.0, "binding_energy_eV": {"r²SCAN": 227.83, "RPBE": 227.8, "PBEsol": 227.79}, "shifts": [{"from": "the substrate's own line", "eV": {"r²SCAN": -0.07, "RPBE": -0.1, "PBEsol": -0.11}, "initial-state_part_in_r²SCAN_eV": 0.03, "final-state_part_in_r²SCAN_eV": -0.1}], "in_r²SCAN": {"bader_charge_without_and_with_the_hole_e": [0.17, -0.28], "correction_for_the_hole's_images_already_included_eV": 0.0}}, {"line": "Mo 3d5/2", "atom": "Mo7", "which_is": "surface Mo bonded to 10 Mo, and to C of the species", "atoms_like_it_with_itself": 1, "bond_lengths_ang": {"Mo": "2.69 to 3.17", "species C": [1.99]}, "height_over_the_clean_face's_outermost_heavy_atom_ang": 0.1, "binding_energy_eV": {"r²SCAN": 227.76, "RPBE": 227.74, "PBEsol": 227.73}, "shifts": [{"from": "the substrate's own line", "eV": {"r²SCAN": -0.14, "RPBE": -0.16, "PBEsol": -0.17}, "initial-state_part_in_r²SCAN_eV": -0.11, "final-state_part_in_r²SCAN_eV": -0.03}], "in_r²SCAN": {"bader_charge_without_and_with_the_hole_e": [0.3, -0.17], "correction_for_the_hole's_images_already_included_eV": 0.0}}], "agreement_of_the_functionals": {"shifts_whose_sign_they_agree_on": 4, "shifts_whose_sign_they_disagree_on": 0, "other_shifts_within_0.1_eV_of_zero_in_one_or_more": 3, "their_mean_span": "0.17 eV, or 8% of the shifts' mean size"}, "clean_face's_top_atoms'_binding_energies_in_r²SCAN_eV": ["Mo bonded to 10 Mo, 0.0 Å deep: 227.71", "Mo bonded to 14 Mo, 2.1 Å deep: 228.03"], "structure": {"about": "In Å, with z along the outward normal. The atoms with lines are numbered, and the rest of the species and the slab's nearest atoms follow.", "cell_ang": [[10.891, 0.0, 0.0], [-3.63, 10.268, 0.0], [0.0, 0.0, 19.0]], "atoms": ["S1 0.00 0.00 0.00", "O2 3.16 -3.30 0.51", "C3 3.71 -2.48 -0.23", "Mo4 1.78 -1.24 -1.64", "Mo5 2.69 -3.86 -1.66", "Mo6 -0.95 -1.36 -1.71", "Mo7 4.49 -1.32 -1.65", "Mo 0.96 1.35 -1.71", "Mo -1.83 -2.60 -3.90", "Mo 0.00 -3.87 -1.73", "Mo -3.63 -1.30 -1.73", "Mo 3.62 -2.56 -3.86", "Mo 2.73 0.00 -3.83", "Mo 5.50 -3.87 -1.71", "Mo 0.92 -2.57 -3.83", "Mo 0.01 -0.01 -3.86", "Mo 1.81 -5.15 -3.88", "Mo 3.64 -6.41 -1.73", "Mo 3.64 1.30 -1.73", "Mo -1.80 1.27 -1.65", "Mo 5.47 0.02 -3.90", "Mo -2.72 -3.86 -1.74", "Mo -2.70 -0.01 -3.84", "Mo 4.53 -5.12 -3.84", "Mo 6.35 -2.56 -3.84", "Mo 0.93 -6.46 -1.73", "Mo 6.37 1.24 -1.74"]}, "run_times": ["the ground state of a slab in VASP, in PBEsol and then RPBE and then r²SCAN (67 atoms): 2,792 s on 16 vCPUs (AMD EPYC).", "a core hole of a slab in VASP, in PBEsol and then RPBE and then r²SCAN, 7 runs (67 atoms): 2,442 to 3,760 s each on 16 vCPUs (AMD EPYC, Intel Xeon)."]}